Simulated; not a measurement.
{"formula": "Al3AsSe3", "space_group": "Cm", "property": "Raman spectrum", "method": {"name": "harmonic modes at Γ, from force constants by displacements in r²SCAN+rVV10, and Born charges and Raman tensors by perturbation theory in r²SCAN, with Placzek's formula for a powder's areas at 532 nm and 300 K, off resonance", "program": "The DFT code, with our own scripts for the modes, their symmetries and their areas", "known_error": "In our tests on 40 insulators, half of 110 measured Raman lines were met within 1.4%, and nine in ten within 7%; the line of largest area was the one that is measured strongest in 8 of 10 crystals (whose spectra we took from memory), and no efficiency was set against a measured one."}, "notes": ["Strongest means of largest area. Widths aren't calculated, and a narrow line may stand taller.", "Only a few kinds of bond are examined in naming a mode's motion, so it may also stretch others.", "Stability away from Γ wasn't calculated.", "The remaining notes are on the crystal's structure and ground state.", "The gap in r²SCAN+rVV10 is typically 20 to 30% too narrow, by our tests."], "caution": "Some of these results are doubtful; see the notes after them.", "structure": {"cell": {"a": 12.987, "b": 3.879, "c": 6.803, "beta": 99.13}, "sites": [["Al", "2a", 0, 0, 0], ["Al", "2a", 0.2304, 0, 0.7678], ["Al", "2a", 0.4935, 0, 0.5046], ["As", "2a", 0.4221, 0, 0.8142], ["Se", "2a", 0.1805, 0, 0.0788], ["Se", "2a", 0.6808, 0, 0.5493], ["Se", "2a", 0.9248, 0, 0.3109]], "relaxed_in": "r²SCAN+rVV10", "starting_structure": "a calculated one, made by putting other elements into a structure from the Materials Project or the Crystallography Open Database and relaxing it with the learned potential PET-OMat"}, "values": {"lines_allowed_by_symmetry": 18, "strongest_line_cm-1": 168, "strongest_line_percent_of_area": 39, "strongest_line_efficiency_1e-9_per_cm_per_sr": 1000, "total_efficiency_1e-9_per_cm_per_sr": 2700, "lines": [{"frequency_cm-1": 53, "symmetry": "A″", "area_percent_of_strongest": 19, "kinetic_energy_and_motion": "Se 82%"}, {"frequency_cm-1": 73, "symmetry": "A′", "area_percent_of_strongest": 12, "kinetic_energy_and_motion": "Se 69%, Al 18%"}, {"frequency_cm-1": 85, "symmetry": "A″", "area_percent_of_strongest": 2, "kinetic_energy_and_motion": "Se 59%, Al 24%, As 18%"}, {"frequency_cm-1": 100, "symmetry": "A″", "area_percent_of_strongest": 4, "kinetic_energy_and_motion": "Se 49%, As 25%, Al 25%"}, {"frequency_cm-1": 111, "symmetry": "A′", "area_percent_of_strongest": 44, "kinetic_energy_and_motion": "Se 69%, Al 18%"}, {"frequency_cm-1": 126, "symmetry": "A′", "area_percent_of_strongest": 46, "kinetic_energy_and_motion": "Se 74%"}, {"frequency_cm-1": 168, "symmetry": "A′", "area_percent_of_strongest": 100, "kinetic_energy_and_motion": "Se 87%"}, {"frequency_cm-1": 200, "symmetry": "A′", "area_percent_of_strongest": "<1", "kinetic_energy_and_motion": "Se 58%, As 40%"}, {"frequency_cm-1": 212, "symmetry": "A′", "area_percent_of_strongest": 11, "kinetic_energy_and_motion": "Se 57%, As 38%"}, {"frequency_cm-1": 276, "symmetry": "A″", "area_percent_of_strongest": 2, "kinetic_energy_and_motion": "Al 74%, Se 26%; stretches Al–Se"}, {"frequency_cm-1": 309, "symmetry": "A″", "area_percent_of_strongest": 1, "kinetic_energy_and_motion": "Al 76%, Se 22%; stretches Al–Se"}, {"frequency_cm-1": 316, "symmetry": "A′", "area_percent_of_strongest": 3, "kinetic_energy_and_motion": "Al 79%, Se 16%; stretches Al–Se"}, {"frequency_cm-1": 341, "symmetry": "A″", "area_percent_of_strongest": 2, "kinetic_energy_and_motion": "Al 73%, As 25%; stretches Al–As"}, {"frequency_cm-1": 342, "symmetry": "A′", "area_percent_of_strongest": 2, "kinetic_energy_and_motion": "Al 78%, As 16%; stretches Al–As"}, {"frequency_cm-1": 360, "symmetry": "A′", "area_percent_of_strongest": 2, "kinetic_energy_and_motion": "Al 79%; stretches Al–As and Al–Se"}, {"frequency_cm-1": 379, "symmetry": "A′", "area_percent_of_strongest": "<1", "kinetic_energy_and_motion": "Al 89%; stretches Al–Se"}, {"frequency_cm-1": 413, "symmetry": "A′", "area_percent_of_strongest": 3, "kinetic_energy_and_motion": "Al 84%; stretches Al–Se"}, {"frequency_cm-1": 436, "symmetry": "A′", "area_percent_of_strongest": 7, "kinetic_energy_and_motion": "Al 86%; stretches Al–Se"}], "optical_modes_by_where_symmetry_allows_them": {"Raman and infrared": "12A′ + 6A″"}, "mean_electronic_permittivity": 6.07}, "ground_state": {"method": "r²SCAN+rVV10", "program": "dft", "energy_above_hull_meV_per_atom": 13, "magnetic_order": "none"}, "notes_on_the_results": {"notes": ["In the vibration at 168 cm⁻¹, with the largest move of an atom taken as 0.1 Å, the first-order changes of length include 0.00 to +0.05 Å for Al–Se (2.31 to 2.47 Å long, and changing most at 2.47) and +0.02 to +0.03 Å for Al–As (2.43 to 2.46 Å long).", "For the three strongest lines, the sites with at least 15% of the kinetic energy are: Se1 (44%) and Se2 (43%) in the A′ line at 168 cm⁻¹; Se3 (51%) and Se2 (19%) in the A′ line at 126 cm⁻¹; Se1 (31%), Se3 (22%) and Se2 (17%) in the A′ line at 111 cm⁻¹. An element's sites are numbered in the structure's order.", "With a least direct gap of only 1.54 eV in r²SCAN+rVV10, the Raman strengths are rough, and in our test a gap of 1.2 eV gave ZnO the wrong strongest line. They grow fast as a gap narrows, so any error in the gap shows in them, and a laser of 2.33 eV that is near the real gap, or above it, gives other strengths, by resonance.", "Polar modes are given at their transverse frequencies, with only the Raman area that is scattered within about 15 cm⁻¹ of those. Their longitudinal and oblique waves scatter at other frequencies, up to 449 cm⁻¹, and are left out of the lines, the total and the shares."]}, "run_times": {"this_property": ["r²SCAN+rVV10 finite-difference Γ-point phonons with their ground state (7 atoms, 96 k-points): 69 s on 16 vCPUs (AMD EPYC).", "r²SCAN DFPT permittivity and Born charges with their ground state (7 atoms, 96 k-points, 432-point k-mesh for the density and further k-points of its own for the field's response): 39 s on 16 vCPUs (AMD EPYC).", "r²SCAN DFPT Raman tensors and χ⁽²⁾ with their ground state (7 atoms, 144 k-points, 1,008-point k-mesh for the density and further k-points of its own for the field's response): 3.2 min on 16 vCPUs (AMD EPYC).", "Together these used 80 vCPU-minutes."]}}